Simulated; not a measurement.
{"formula": "Ba2ZnNpS5", "space_group": "Cmc2_1", "property": "magnetic ordering temperature, exchange couplings and magnons", "method": {"name": "r²SCAN+rVV10 fit to collinear orders' energies, with a classical Monte Carlo", "program": "The DFT code and UppASD 6.0.2", "known_error": "Our tests had too few crystals with such spins to give its error."}, "notes": ["These values belong to the calculated collinear order, which may well not be the real one, and another order would have others.", "The couplings are from the energies of collinear orders, with the relaxed crystal held. 10 runs were made, in cells of up to 36 atoms. The k-meshes have 12 to 24 points.", "The Curie–Weiss temperature is much rougher than an ordering temperature, and can have the wrong sign where couplings compete.", "With the same couplings, quantum spins S would have mean-field and Curie–Weiss temperatures (S + 1)/S times as large as these classical ones.", "The remaining notes are on the crystal's structure and ground state.", "A partly filled 5f shell has several states in r²SCAN, and a calculation can end in one that is up to 0.1 eV per atom above the lowest, with another gap and another ranking of the magnetic orders.", "The ground state's moments on neptunium are the spins alone, without the orbital moments that spin–orbit coupling brings. The real moments on neptunium, and their order, may be quite different, or they may vanish.", "r²SCAN puts the filled 5f levels of neptunium too high and the empty ones too low, so the real gap may be much wider than r²SCAN's.", "With spin–orbit coupling a gap in r²SCAN+rVV10 is usually too narrow, so it needn't be nearer the real one than the gap without.", "r²SCAN+rVV10 can choose the wrong magnetic order, or give one to a crystal that really has none."], "caution": "Some of these results are doubtful; see the notes after them.", "values": {"neel_temperature_K": null}, "structure": {"cell": {"a": 4.111, "b": 17.76, "c": 12.772}, "sites": [["Ba", "4a", 0, 0.112, 0], ["Ba", "4a", 0, 0.1248, 0.365], ["Zn", "4a", 0, 0.446, 0.2547], ["Np", "4a", 0, 0.2004, 0.6689], ["S", "4a", 0, 0.0482, 0.659], ["S", "4a", 0, 0.294, 0.0295], ["S", "4a", 0, 0.3111, 0.312], ["S", "4a", 0, 0.3473, 0.6799], ["S", "4a", 0, 0.5021, 0.4128]], "relaxed_in": "r²SCAN+rVV10", "starting_structure": "a calculated one from the Alexandria database"}, "ground_state": {"method": "r²SCAN+rVV10", "program": "dft", "energy_above_hull_meV_per_atom": 3, "magnetic_order": "antiferromagnetic", "kind_of_order_is_decided_in_this_method": false}, "notes_on_the_results": {"notes": ["Because of the f moments of Np, none of the figures below is given as a value.", "They are fitted to E = −Σ J e·e over pairs of unit vectors, so a positive J favours parallel spins. There are 3 couplings, out to 9.1 Å, which take in those of longer bonds. Of the couplings, 1 is too small to tell from none, and taken as none. The fit has no separate term for one bond within that reach, at 8.22 Å, so its coupling is either missing or taken in by others. The model lacks a coupling between spins two steps apart along a row of neighbours, at 8.2 Å, which no order in a merely doubled cell can show. The fit misses the energies by 0.02 meV per spin, where those energies span 6.0 meV per spin. The spins are Np 3.0 μB, by the orders' net moments. Spin–orbit coupling is left out, and the functional describes the f moments of Np badly, so what follows may be far from the truth.", "The chief couplings in meV, each with the first atom's number of such neighbours and how their spins lie: Np–Np +2.89 (2 at 4.11 Å, parallel), −0.10 (4 at 9.11 Å, opposed).", "All of one atom's couplings add up to: Np +6.17 meV. In such a sum each counts as positive where it favours this order. In the model, parallel spins lie 0.38 meV per spin above this order, with the structure held.", "In the model this order is stable against every small turn, so no spiral, canting or other order lies lower. But the coupling that the model lacks, two steps along a row, can turn such an order into a spiral, and usually lowers the ordering temperature. So a spiral isn't ruled out for the crystal.", "In a classical Monte Carlo (UppASD) it orders at 5.6 K, against 24 K in mean field. In one direction its order has next to no stiffness, since its layers or chains are hardly coupled or since couplings cancel, and a lone layer or chain of such spins never quite orders. So the Monte Carlo's figure is only an estimate: the temperature at which the order spreads across the finite sample that was simulated, or across one of its layers. Whether and where the real crystal orders would depend on its anisotropy and on quantum fluctuations, which are left out. The Curie–Weiss temperature is +21 K for these classical spins.", "Magnons, by UppASD's linear spin-wave theory without anisotropy: their band is 8.0 meV wide, and long waves travel at 0.63 km/s in the fastest direction. The long waves' speed in the slowest direction couldn't be settled.", "The remaining notes are on the crystal's structure and ground state.", "The magnetic order is undecided, since the lowest states are too close to rank with confidence.", "The ground state's band edges weren't searched for again with spin–orbit coupling, so its gap with that may be too wide."]}, "run_times": {"this_property": ["r²SCAN+rVV10 single point, 9 runs (spin-polarised): from 91 s to 6.5 min (both of those: 36 atoms, 12 k-points) on 16 vCPUs, summing to 31 min.", "r²SCAN+rVV10 single point (18 atoms, 24 k-points, spin-polarised): 6.3 min on 4 vCPUs (Intel Xeon).", "UppASD, classical Heisenberg Monte Carlo temperature scan with the model's ground state and spin waves (4 spins and 12 couplings per cell, supercells of some thousands of spins): 26 s on 16 vCPUs (AMD EPYC).", "Together these used 8.9 vCPU-hours."]}}